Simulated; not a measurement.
{"formula": "La3CoGa2O9", "space_group": "P-3m1", "property": "spin–orbit splittings at the band edges", "method": {"name": "r²SCAN with spin–orbit coupling", "program": "dft", "known_error": "In our tests on 11 semiconductors with no atom heavier than tellurium, r²SCAN's split-off energies were typically 5% under the measured ones (in Carrier and Wei, arXiv:cond-mat/0403409), while its gaps are usually too narrow, and its spin splittings have had only one test against measurement (Sakano et al., arXiv:1205.3005)."}, "notes": ["The bands, and so the gap, were made self-consistent with spin–orbit coupling, with no atom moved.", "The crystal has an inversion, which with time reversal keeps every level twofold, so no band's spins are split.", "The remaining notes are on the crystal's structure and ground state.", "In a compound of low-spin Fe, Co or Ni without moments, the gap in r²SCAN+U can be too wide as well as too narrow."], "values": {"r²SCAN_gap_without_the_coupling_eV": 1.82, "r²SCAN_gap_with_the_coupling_eV": 1.81, "valence_top_at": "L", "conduction_bottom_at": "L", "valence_spin_splitting_meV": 0, "valence_spin_splitting_coefficient_α_eV_Å": 0, "conduction_spin_splitting_meV": 0, "conduction_spin_splitting_coefficient_α_eV_Å": 0}, "structure": {"cell": {"a": 5.44, "c": 6.663}, "sites": [["La", "1a", 0, 0, 0], ["La", "2d", "1/3", "2/3", 0.3393], ["Co", "1b", 0, 0, 0.5], ["Ga", "2d", "1/3", "2/3", 0.8335], ["O", "3e", 0.5, 0, 0], ["O", "6i", 0.1649, 0.8351, 0.6637]], "relaxed_in": "r²SCAN+U (U = 2.3 eV on Co)", "starting_structure": "a calculated one from the Alexandria database"}, "ground_state": {"method": "r²SCAN+U", "program": "dft", "energy_above_hull_meV_per_atom": 26, "magnetic_order": "none"}, "notes_on_the_results": {"notes": ["Without the coupling, neither edge is a threefold level that lies clear of the other bands, so no split-off energy is given."]}, "run_times": {"this_property": ["r²SCAN single point, 2 runs (15 atoms): 12 s (72 k-points) and 17 s (288 k-points) on 4 vCPUs (Intel Xeon).", "r²SCAN single point with band energies, 3 runs (15 atoms, 72 k-points): from 16 s (bands at 30 k-points) to 35 s (bands at 78 k-points) on 4 vCPUs (Intel Xeon), summing to 74 s.", "r²SCAN+SOC single point with band energies (15 atoms, 72 k-points, with a search for the band edges over many further k-points): 16 s on 16 vCPUs (Intel Xeon).", "Together these used 11 vCPU-minutes."]}}